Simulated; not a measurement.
{"formula": "AgBiCr2O8", "space_group": "I-4", "property": "point defect", "of": {"defect": "Pb on Bi's site"}, "method": {"name": "HSE06 supercell at one k-point, with the atoms held where r²SCAN left them after a search in PBEsol, and corrected for its size", "program": "VASP 6.6.1, with our DFT code for the band gap and the permittivities, and pydefect 0.10.1 for the correction", "known_error": "Only two deep acceptors' levels were checked, which were 0.06 and 0.13 eV deeper than measured; it binds localised holes less deeply than our study in r²SCAN, by up to 2 eV in the widest gaps."}, "notes": ["Charges from +1 to −1 were calculated, in a supercell of 60 atoms whose images lie 9.9 Å apart. There, at one mean-value k-point, away from Γ, VASP relaxed ten defect structures with PBEsol, and then, with r²SCAN, the best at each charge that the defect held. A relaxation stops, often at its first step in the second functional, once it is predicted to gain under 4 meV more in the first or 8 meV in the second, and that gain is counted. One that runs out of steps may have up to 50 meV left. The size correction (after Kumagai and Oba) uses a static permittivity taken as 139 to over 200 by axis. In our DFT code's perturbation theory with r²SCAN a polar vibration is imaginary, at 24i cm⁻¹, so the crystal has no static permittivity of its own, and that vibration is taken as real and very soft.", "Spin–orbit coupling is left out, and could move a level in the 6p shell of Pb by half an eV or more, though hardly one in its 6s shell.", "Only the nearest neighbours are listed, so longer bonds may be left out.", "In such a compound of Bi and Cr, HSE06's gap may be too wide as well as too narrow, and the levels' depths err with it.", "The remaining notes are on the crystal's structure and ground state.", "The gap in r²SCAN is typically 20 to 30% too narrow, by our tests.", "With spin–orbit coupling a gap in r²SCAN is usually too narrow, so it needn't be nearer the real one than the gap without."], "caution": "Some of these results are doubtful; see the notes after them.", "values": {"host_band_gap_eV": 2.54, "stable_charges": null, "transition_levels": [{"charges": "+1/-1", "above_valence_band_eV": null, "below_conduction_band_eV": null}]}, "structure": {"cell": {"a": 5.069, "c": 11.626}, "sites": [["Ag", "2a", 0, 0, 0], ["Bi", "2c", 0, 0.5, 0.25], ["Cr", "2b", 0, 0, 0.5], ["Cr", "2d", 0, 0.5, 0.75], ["O", "8g", 0.1232, 0.2398, 0.4201], ["O", "8g", 0.1295, 0.7435, 0.8259]], "relaxed_in": "r²SCAN", "starting_structure": "a measured one from the Crystallography Open Database"}, "ground_state": {"method": "r²SCAN", "program": "our DFT code", "energy_above_hull_meV_per_atom": 0, "magnetic_order": "none"}, "notes_on_the_results": {"notes": ["By its imaginary polar vibration the perfect crystal would distort at 0 K, and these numbers are for the undistorted form.", "VASP then ran HSE06 on three of the defect's structures and on the perfect cell, with the atoms held. Those are the states that were stable in r²SCAN or might become so, and the hybrid hasn't tested any other charge. The valence-band top is the perfect cell's highest level, moved by r²SCAN's step from its k-point to the true top, and the gap of 2.5 eV is HSE06's by our DFT code. These values leave out spin–orbit coupling, which narrows the ground state's gap by 0.21 eV.", "The study in r²SCAN has these doubts. A hole traps itself beside it by 0.50 eV, and in the perfect crystal by 0.42 eV, so the defect hardly binds it, and the energy and levels at a charge of 0 aren't counted. The hybrid ran only on its structures, so a level beside a charge of 0 isn't settled here either.", "As the Fermi level rises through the gap, the defect's charge seems to go from +1 to −1. (+1/−1) isn't settled, and came out 0.43 eV above the valence-band top and 2.11 eV below the conduction-band bottom. It takes more than one electron at once, but there the charge 0 lies 0.02 eV higher, so near that a negative U isn't shown.", "Counting from the valence-band top, the study from r²SCAN's energies, in the same gap, has (+1/0) unsettled at 0.25 eV; (0/−1) at 0.50 eV. That study's energy at a charge of 0 isn't plain r²SCAN's, whose self-interaction tends to spread a carrier. The trapped hole's energy is taken from its orbital, as calculated in the same structure without that carrier. Not all of that study's levels are settled.", "At a charge of −1, it has 8 O at 2.53 to 2.57 Å, where Bi had 8 O at 2.45 Å. At a charge of +1, it has 8 O at 2.45 to 2.94 Å, where Bi had 8 O at 2.45 Å, and lies 0.4 Å off the site, and one O atom has moved 1.1 Å off its site, and two O have formed a bond of 1.46 Å.", "At a charge of +1, HSE06 leaves a force of 1.2 eV/Å, net of any in the perfect cell, on an atom, so that state might gain up to some tenths of an eV by relaxing. With self-interaction taken out, the study in r²SCAN traps a hole 0.50 eV from the valence-band top, at a charge of 0. Methods can differ by half an eV or more on such a carrier, even on one structure."]}, "run_times": {"this_property": ["Our DFT code, r²SCAN single point (12 atoms, 75 k-points): 8 s on 4 vCPUs (Intel Xeon).", "Our DFT code, HSE06 single point with band energies (12 atoms, 75 k-points, bands at 5 k-points): 2.1 min on 16 vCPUs (Intel Xeon).", "Our DFT code, r²SCAN single point with band energies (12 atoms, 128 k-points, bands at 4 k-points): 11 s on 4 vCPUs (Intel Xeon).", "Our DFT code, r²SCAN DFPT Γ-point phonons, permittivity and Born charges with their ground state (12 atoms, 128 k-points, further k-points of its own for the field's response): 30 s on 16 vCPUs (AMD EPYC).", "Our DFT code, r²SCAN DFPT Γ-point phonons with their ground state (12 atoms, 432 k-points): 62 s on 16 vCPUs (AMD EPYC).", "pydefect, finite-size charge corrections, 17 runs: 2 to 5 s each on 4 vCPUs, summing to 49 s.", "Its runs, timed or not, include those on the perfect crystal, and the semilocal search for the defect's structures."]}}